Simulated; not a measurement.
{"material": "amorphous Dy₀.₇Hf₀.₃O₁.₆₅ on GaN", "family": "amorphous insulators on GaN and silicon carbide", "design": {"channel": "GaN", "host": "Dy", "guest": "Hf", "share": 0.3, "nitrogen": 0}, "what": "one cell of amorphous Dy₀.₇Hf₀.₃O₁.₆₅", "formula": "Dy26Hf11O61", "method": "Quenched from the melt with the learned potential PET-MAD, which also gave the vibrations, and relaxed with its cell in r²SCAN (our DFT code). The gap with vibrations is from one snapshot, so its difference from the gap at rest is noisy. A gap is at Γ. It passes over one filled level for every 20 anions, and up to as many empty ones that are spread over fewer than ten atoms. The optical permittivity is from r²SCAN in VASP.", "check_against_measurements": {"summary": "Barriers for holes were compared with 18 photoemission values from three groups, mostly of simple oxides on GaN. A change of insulator within one group's values was 0.63 eV off, against 1.03 eV for predicting no change, but among the metal oxides alone it was hardly better than predicting no change. Barriers for electrons failed the same check (1.6 eV off, no better than no change), and oxynitrides, the interface's own dipole and the other properties are unchecked.", "properties": {"barrier for holes": {"bar": "missed, with an error in a change of 0.63 eV, where 0.5 was allowed and predicting no change gives 1.03", "least_change_taken_as_resolved": "0.65 eV"}}, "failed": {"barrier for electrons": "an error in a change of 1.63 eV, against a bar of 0.50 and 1.60 for predicting no change"}}, "known_limit": "Against 12 measured cases on GaN and SiC, ten of this method's conduction edges were within about 0.8 eV, as often high as low. MgO's was about 3 eV too low, and that of an oxide of Al and Ti 1.5 eV too high. So a change in the barrier for electrons between insulators was no better than predicting none. Where our DFT code holds a lanthanide's 4f shell in the core, it uses pslibrary's PAW files with an added f projector. That projector was set by agreement with VASP, so a repeat in VASP isn't wholly independent.", "caveats": ["The learned potential treated Dy as Y. DFT has Dy with its 4f shell in the core, so the edges leave out any 4f levels.", "By our own rule, a cell is partly crystallised if its cations' strongest Bragg peak is over half a perfect crystal's. Glassy ones have 0.15 to 0.4 of it, and some lie between.", "The hybrid's gaps of these glasses can miss those of real films by about 2 eV either way. Silica's is 9.9 eV against a measured 8.9 (Afanas'ev and Stesmans, 2000), and MgO's barriers on GaN are 2.3 eV for holes and 0.1 for electrons, against a measured 1.2 and 2.8 (Supardan and colleagues, 2019)."], "quench_ps": 13.8, "partly_crystallised": false, "density_g_cm3": 8.514, "optical_permittivity_zz": 3.959, "gap_ev": {"r2scan": 4.337, "hse06": 5.323, "dielectric_dependent_pbe0": 6.087, "dielectric_dependent_pbe0_with_vibrations": 5.843}, "cations": {"Dy": {"anions_around": 6.5, "median_bond_angstrom": 2.299}, "Hf": {"anions_around": 5.909, "median_bond_angstrom": 2.072}}, "largest_force_left_ev_angstrom": 0.019, "structure_from_learned_potential": {"lattice_angstrom": [[11.208, 0.0, 0.0], [0.0, 11.208, 0.0], [0.0, 0.0, 11.208]], "sites_fractional": [["Dy", 0.409, 0.9577, 0.0799], ["Dy", 0.1142, 0.4613, 0.2684], ["Dy", 0.2058, 0.8079, 0.813], ["Hf", 0.0103, 0.6557, 0.576], ["Hf", 0.4698, 0.7848, 0.3055], ["O", 0.584, 0.1209, 0.4259], ["O", 0.7673, 0.2526, 0.9293], ["Dy", 0.8163, 0.4382, 0.8104], ["O", 0.8094, 0.083, 0.7056], ["O", 0.24, 0.4987, 0.4306], ["O", 0.5083, 0.6488, 0.1998], ["O", 0.5473, 0.8734, 0.4465], ["O", 0.2612, 0.5681, 0.1851], ["Dy", 0.4534, 0.0166, 0.5316], ["O", 0.5886, 0.627, 0.6564], ["O", 0.8428, 0.9787, 0.9248], ["O", 0.7559, 0.8405, 0.6872], ["O", 0.0473, 0.8372, 0.2374], ["Hf", 0.8926, 0.931, 0.608], ["O", 0.5557, 0.4106, 0.3981], ["Hf", 0.8255, 0.4439, 0.3856], ["O", 0.5647, 0.885, 0.1822], ["Dy", 0.398, 0.0853, 0.8263], ["O", 0.3257, 0.814, 0.9687], ["Dy", 0.8989, 0.7858, 0.8835], ["O", 0.4262, 0.1033, 0.2098], ["Dy", 0.1765, 0.7309, 0.1009], ["Dy", 0.6877, 0.7387, 0.5257], ["O", 0.3132, 0.8474, 0.249], ["O", 0.026, 0.6005, 0.1697], ["O", 0.4859, 0.2565, 0.8713], ["O", 0.0568, 0.0978, 0.779], ["O", 0.0644, 0.8458, 0.9712], ["O", 0.2857, 0.2195, 0.7022], ["O", 0.5506, 0.0487, 0.692], ["Hf", 0.859, 0.2481, 0.1278], ["Dy", 0.6927, 0.9814, 0.3194], ["O", 0.273, 0.1023, 0.9987], ["O", 0.4597, 0.3903, 0.1338], ["O", 0.9275, 0.5398, 0.677], ["Dy", 0.6799, 0.1923, 0.5902], ["O", 0.8086, 0.2837, 0.4683], ["O", 0.6364, 0.7739, 0.9095], ["O", 0.9721, 0.5482, 0.4157], ["Dy", 0.2509, 0.18, 0.1973], ["Dy", 0.5977, 0.359, 0.001], ["Dy", 0.1637, 0.9157, 0.3773], ["Dy", 0.1424, 0.2297, 0.9265], ["O", 0.0978, 0.0752, 0.265], ["O", 0.2413, 0.3849, 0.8552], ["Dy", 0.9592, 0.1573, 0.4039], ["O", 0.2756, 0.051, 0.4796], ["O", 0.9297, 0.5932, 0.9016], ["O", 0.6857, 0.3773, 0.6818], ["O", 0.3312, 0.3038, 0.3266], ["O", 0.8479, 0.7483, 0.0861], ["Dy", 0.0851, 0.5029, 0.8142], ["Dy", 0.4942, 0.6749, 0.8146], ["Hf", 0.8941, 0.1471, 0.8524], ["O", 0.7251, 0.5498, 0.4858], ["O", 0.4614, 0.4941, 0.8822], ["O", 0.9456, 0.321, 0.278], ["O", 0.8935, 0.7767, 0.498], ["O", 0.9825, 0.1504, 0.0216], ["Dy", 0.5292, 0.2496, 0.2817], ["Hf", 0.1635, 0.0955, 0.6307], ["Dy", 0.9054, 0.714, 0.2959], ["Hf", 0.8787, 0.5499, 0.0709], ["O", 0.2713, 0.9755, 0.7201], ["O", 0.1831, 0.3367, 0.1011], ["O", 0.7943, 0.5417, 0.2355], ["O", 0.0068, 0.8025, 0.7094], ["O", 0.1109, 0.2364, 0.5176], ["O", 0.3553, 0.7392, 0.6941], ["O", 0.7139, 0.5193, 0.9844], ["O", 0.8438, 0.0789, 0.2202], ["O", 0.0434, 0.9998, 0.5267], ["Dy", 0.6559, 0.7249, 0.0987], ["Dy", 0.2874, 0.3242, 0.5095], ["Dy", 0.4115, 0.5046, 0.2976], ["Hf", 0.3992, 0.3612, 0.7631], ["O", 0.5248, 0.0065, 0.9407], ["O", 0.8109, 0.0173, 0.473], ["O", 0.4873, 0.293, 0.6035], ["O", 0.1585, 0.5984, 0.6673], ["O", 0.9773, 0.3201, 0.8193], ["O", 0.1907, 0.616, 0.9355], ["Dy", 0.6672, 0.9566, 0.8273], ["Dy", 0.9767, 0.9709, 0.1088], ["O", 0.3886, 0.4878, 0.6245], ["Dy", 0.3097, 0.4731, 0.0218], ["O", 0.1617, 0.7425, 0.4833], ["Hf", 0.5768, 0.4659, 0.5693], ["Hf", 0.2967, 0.6391, 0.5529], ["O", 0.6881, 0.2782, 0.1646], ["O", 0.7262, 0.7858, 0.3198], ["O", 0.9337, 0.3891, 0.0496], ["O", 0.4342, 0.6578, 0.4321]]}, "structure_after_r2scan": {"lattice_angstrom": [[11.309, -0.125, -0.02], [-0.125, 11.263, -0.071], [-0.02, -0.071, 10.972]], "sites_fractional": [["Dy", 0.4067, 0.9588, 0.0813], ["Dy", 0.1104, 0.4622, 0.2659], ["Dy", 0.2038, 0.8036, 0.8095], ["Hf", 0.011, 0.6605, 0.577], ["Hf", 0.463, 0.7827, 0.3031], ["O", 0.5866, 0.1203, 0.4245], ["O", 0.7709, 0.2486, 0.9329], ["Dy", 0.8221, 0.4351, 0.809], ["O", 0.8066, 0.0819, 0.7054], ["O", 0.2359, 0.4947, 0.4354], ["O", 0.5051, 0.647, 0.1973], ["O", 0.5487, 0.8721, 0.4439], ["O", 0.26, 0.5697, 0.1895], ["Dy", 0.4547, 0.0163, 0.5257], ["O", 0.5899, 0.6276, 0.6582], ["O", 0.8453, 0.9781, 0.9271], ["O", 0.7566, 0.8396, 0.6889], ["O", 0.0465, 0.8386, 0.2359], ["Hf", 0.8922, 0.9321, 0.6081], ["O", 0.5525, 0.4121, 0.4002], ["Hf", 0.828, 0.4438, 0.3876], ["O", 0.5608, 0.8837, 0.1821], ["Dy", 0.3999, 0.0836, 0.8248], ["O", 0.3207, 0.8172, 0.969], ["Dy", 0.8951, 0.7847, 0.8818], ["O", 0.4209, 0.1025, 0.2163], ["Dy", 0.1752, 0.7318, 0.102], ["Dy", 0.6873, 0.7385, 0.5231], ["O", 0.3101, 0.8467, 0.2483], ["O", 0.0267, 0.6023, 0.169], ["O", 0.4843, 0.2567, 0.8732], ["O", 0.0546, 0.0932, 0.7767], ["O", 0.0629, 0.8432, 0.9691], ["O", 0.2807, 0.2169, 0.7112], ["O", 0.5512, 0.0477, 0.6908], ["Hf", 0.8567, 0.2485, 0.1236], ["Dy", 0.6926, 0.9826, 0.3157], ["O", 0.2755, 0.1035, 0.9977], ["O", 0.461, 0.3897, 0.1351], ["O", 0.9337, 0.5345, 0.6721], ["Dy", 0.6798, 0.1922, 0.5923], ["O", 0.8083, 0.2831, 0.4693], ["O", 0.6375, 0.7777, 0.9135], ["O", 0.9729, 0.5509, 0.4142], ["Dy", 0.2495, 0.1802, 0.1967], ["Dy", 0.5994, 0.36, 0.0012], ["Dy", 0.1636, 0.9163, 0.3762], ["Dy", 0.1474, 0.2279, 0.9199], ["O", 0.0967, 0.074, 0.2623], ["O", 0.2412, 0.3883, 0.8544], ["Dy", 0.9576, 0.1564, 0.4011], ["O", 0.2769, 0.0554, 0.4771], ["O", 0.9329, 0.5939, 0.8983], ["O", 0.6842, 0.3754, 0.6837], ["O", 0.3336, 0.3052, 0.3265], ["O", 0.85, 0.7453, 0.0853], ["Dy", 0.0866, 0.5027, 0.816], ["Dy", 0.495, 0.6752, 0.8178], ["Hf", 0.8978, 0.1472, 0.8516], ["O", 0.7258, 0.5485, 0.4877], ["O", 0.464, 0.4941, 0.8846], ["O", 0.9461, 0.3217, 0.2786], ["O", 0.8903, 0.7751, 0.4977], ["O", 0.9868, 0.1538, 0.0213], ["Dy", 0.5283, 0.2508, 0.2824], ["Hf", 0.1645, 0.0914, 0.6292], ["Dy", 0.9071, 0.7153, 0.2953], ["Hf", 0.8785, 0.5514, 0.0693], ["O", 0.2695, 0.9726, 0.7168], ["O", 0.185, 0.3369, 0.0997], ["O", 0.7944, 0.5415, 0.2365], ["O", 0.0041, 0.8059, 0.7079], ["O", 0.1113, 0.2323, 0.5165], ["O", 0.361, 0.7407, 0.6949], ["O", 0.7178, 0.5159, 0.9769], ["O", 0.8438, 0.0807, 0.2173], ["O", 0.0427, 0.9965, 0.5229], ["Dy", 0.6586, 0.7271, 0.1065], ["Dy", 0.2852, 0.3217, 0.5108], ["Dy", 0.4088, 0.5022, 0.3007], ["Hf", 0.3983, 0.3605, 0.7654], ["O", 0.5253, 0.009, 0.9432], ["O", 0.8126, 0.0158, 0.4705], ["O", 0.4816, 0.2915, 0.605], ["O", 0.1578, 0.6164, 0.6789], ["O", 0.9795, 0.3169, 0.8158], ["O", 0.1937, 0.6141, 0.9393], ["Dy", 0.6689, 0.9583, 0.831], ["Dy", 0.9792, 0.9732, 0.1066], ["O", 0.3864, 0.4882, 0.6268], ["Dy", 0.3115, 0.4752, 0.0241], ["O", 0.1627, 0.7415, 0.4816], ["Hf", 0.5773, 0.4656, 0.5729], ["Hf", 0.295, 0.6378, 0.5553], ["O", 0.6885, 0.2804, 0.1675], ["O", 0.7287, 0.7879, 0.312], ["O", 0.9337, 0.3921, 0.0489], ["O", 0.43, 0.659, 0.433]]}, "run_times": ["r²SCAN and HSE06 on the channel's crystal in our DFT code (4 atoms): 11 s on 16 vCPUs (Intel Xeon).", "melt, quench and vibrations of the glass with PET-MAD, 6 runs (98 atoms): 1,525 to 2,389 s each on 4 vCPUs (AMD EPYC).", "r²SCAN relaxation of the glass in our DFT code, 6 runs (98 atoms): 122 to 829 s each on 16 vCPUs (AMD EPYC).", "levels of the glass in our DFT code, once with HSE06 and twice with dielectric-dependent PBE0, 6 runs (98 atoms): 315 to 816 s each on 16 vCPUs (AMD EPYC, Intel Xeon).", "melt and quench of the insulator on the channel with PET-MAD, 10 runs (283 atoms): 979 to 1,652 s each on 16 vCPUs (AMD EPYC, Intel Xeon).", "r²SCAN relaxation of the stack in our DFT code, 10 runs (373 atoms): 483 to 778 s each on 16 vCPUs (Intel Xeon)."]}